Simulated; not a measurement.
{"title": "Co-reactant's ligand exchange, on α-cristobalite SiO₂(101) with 4.9 single silanols per nm²: first Si(OEt)₄ binds at O–H and loses OEt as EtOH; and in this step H₂O replaces the grafted group's OEt with OH, releasing EtOH, helped by one H₂O from the gas, which passes the proton on", "sort": "co-reactant's ligand exchange", "process": "Steps of this sort occur in a co-reactant's half-cycle of atomic layer deposition. These molecules and this surface are one of many combinations that were calculated for comparison, and need not be a working process.", "equation": "O–Si(OEt)₃* + H₂O + H₂O → O–Si(OH)(OEt)₂* + EtOH + H₂O", "notation": "A star marks what is bound to the surface. The atoms before a grafted atom count the surface's hydrogens that its ligands have taken, and it may be bonded to more. OEt is ethoxo. Energies from the gas include the helping molecule's own adsorption.", "surface": "α-cristobalite SiO₂(101) with 4.9 single silanols per nm², carrying the product of O–H* + Si(OEt)₄ → O–Si(OEt)₃* + EtOH. Its Si atom is bonded to one O of the face's own", "molecules": ["Si(OEt)₄, tetraethoxysilane (TEOS)", "H₂O, water", "EtOH, ethanol"], "series": [{"series": "on α-cristobalite SiO₂(101) with 4.9 single silanols per nm²: first M(OEt)₄ binds at O–H and loses OEt as EtOH; and in this step H₂O replaces the grafted group's OEt with OH, releasing EtOH, helped by one H₂O from the gas, which passes the proton on", "what_changes": "the central atom M", "here": "Si"}, {"series": "on α-cristobalite SiO₂(101) with 4.9 single silanols per nm²: first SiL₄ binds at O–H and loses L as HL; and in this step H₂O replaces the grafted group's L with OH, releasing HL, helped by one H₂O from the gas, which passes the proton on", "what_changes": "the ligand L", "here": "OEt"}, {"series": "on α-cristobalite SiO₂(101) with 4.9 single silanols per nm²: first a precursor of Si binds at O–H and loses OEt as EtOH; and in this step H₂O replaces the grafted group's OEt with OH, releasing EtOH, helped by one H₂O from the gas, which passes the proton on", "what_changes": "the rest of the precursor", "here": "Si(OEt)₄"}, {"series": "on α-cristobalite SiO₂(101) with 4.9 single silanols per nm²: first Si(OEt)₄ binds at O–H and loses OEt as EtOH; and in this step H₂O replaces the grafted group's OEt with OH, releasing EtOH, with or without a helper, whose own adsorption counts in energies from the gas", "what_changes": "the helping molecule", "here": "one H₂O from the gas, which passes the proton on"}], "method": {"slab": "The slab was cut from the bulk crystal, with two sheets of tetrahedra. Its lowest layers are held at the bulk's places, and their cut bonds are capped with H. Its top was annealed with the learned potential PET-MAD-S 1.6, and r²SCAN+rVV10 then chose among several forms. The cell has r²SCAN+rVV10's own lattice constants. For this record DFT relaxed all but the 40 held atoms of the slab's 136 (Si₃₃C₆H₃₀O₆₇), in a periodic cell of 12.86 by 12.86 Å at 99° (1.63 nm²) that is 27.5 Å high.", "dft": "Plane-wave PAW DFT in our DFT code, with a cutoff of 540 eV (around which the plane waves fade out), the Γ point alone, Gaussian smearing of 0.01 eV and a dipole correction. Each gas is one molecule in a box, at the same cutoff. Structures were converged on r²SCAN+rVV10's own forces, to 0.03 eV/Å unless a doubt says otherwise, by our optimiser, in which a learned potential only chooses the next point. Each energy is then a single point with a search for lower electronic states, magnetic ones included. The values in HSE06-D3(BJ), rev-vdW-DF2, RPBE and ωB97M-V are such single points on r²SCAN+rVV10's structures, and not those methods' own minima or saddles. RPBE has no dispersion term, so can put a state that dispersion binds, as it does a large adsorbed molecule, far too high.", "search": "Paths were searched with the potential PET-MAD (PET-MAD-S 1.6, learned from r²SCAN without spin), with D3(BJ) added. From 3 choices of reacting atoms it relaxed 224 poses with the bonds half made, tried to climb from 33 of them to saddles, and drove the bonds from 20 other starts, and found 44 paths, repeats included. A second learned potential made 158 further searches for saddles and relaxed 200 poses of the adsorbed gas. 9 of the lowest paths were then tried in DFT. The record gives one that runs downhill from the gas if there is one, and otherwise the lowest, preferring those without side reactions. Each saddle has a negative curvature in DFT, and was followed down on both sides. A lower path, or another reaction altogether, may exist. Any barrier between the gas and the path's start wasn't searched for in DFT.", "clusters": "A value “on a cluster” is the slab's in ωB97M-V, plus the named method's less ωB97M-V's on C2H12O6Si, which is cut from each structure around the reacting atoms, with H on its 3 cut bonds. A gas is its own cluster. Those runs are our DFT code's, all-electron and scalar-relativistic, with the functionals in x2c-TZVPPall with added diffuse functions, and with no counterpoise correction. CCSD(T) is on restricted Hartree–Fock orbitals, with a frozen core and frozen natural orbitals, in x2c-TZVPPall, and MP2 adds the step to x2c-QZVPPall with diffuse functions, without extrapolating. Whatever the cluster leaves out, such as most of a molecule's binding by dispersion, stays the hybrid's. As a test of the cut, the change from r²SCAN+rVV10 to ωB97M-V in the barrier differs by 0.04 eV between cluster and slab, or 3% of that value.", "zero_point_terms": "They are harmonic, from the vibrations of 18 atoms at and around the reacting bonds, with all the others held. Each is for r²SCAN+rVV10's own states, and needn't suit a method whose value is between others.", "warnings": "The optimiser's points go through the program's interface for dynamics, which can warn of a trajectory's energy whenever the search jumps to an unrelated structure. A real change of electronic state at a given structure shows against its single point, and is then listed as a doubt."}, "known_errors": ["This sort of step missed our check against measurements. Against 4 measured apparent activation energies, of silanes with silica's OH and of water with Al–CH₃, with zero-point terms added, r²SCAN+rVV10 was off by 0.27 eV on average (31% of their mean size), and too low in 2. On the same structures the error was 0.26 eV (30%) in HSE06-D3(BJ), 0.28 eV (33%) in rev-vdW-DF2, 0.48 eV (56%) in RPBE. Of 5 differences over 0.3 eV between those cases, r²SCAN+rVV10 had the right sign in 3, and was off by 0.45 eV (55%) on average. One reference was measured in supercritical CO₂, and one is our slope through two measured rates. No barrier of a metal precursor, or on a nitride, was checked. As a rough test of energies, one molecule's ligand exchanges in r²SCAN+rVV10 released this share of a whole cycle's measured heat, which includes the film's condensation: 72% for Al₂O₃.", "In 97 random steps of this kind, searched with one potential, a second search with twice the tries found a path more than 0.1 eV lower, or one with no barrier, in 16, where barriers averaged 0.9 eV. Three slower ones hadn't ended, and neither search can find a mechanism that wasn't among its routes.", "On our structures, mostly of non-metals, VASP's single points repeated 133 of r²SCAN+rVV10's barriers to 0.008 eV on average (1% of their mean size), and 159 reaction energies to 0.012 eV (1%). A finer k-mesh moved such values by under 0.01 eV on average (under 1%), and by 0.17 eV at most.", "Energies are electronic ones, extrapolated to no smearing, with no zero-point, thermal or entropy terms and no spin–orbit coupling. They hold for this slab and coverage, and the slab's size wasn't varied for this case."], "doubts": ["Some of these results are doubtful; see the notes after them."], "reacting_bonds": {"site_and_mechanism": "at the grafted Si, with H₂O passing the proton on", "bonds_to_form": ["H138–O140", "H141–O115", "Si112–O137"], "bonds_to_break": ["O140–H141", "O137–H138", "Si112–O115"]}, "outcome": "Two saddles were found on the path. The path's largest rise is from the adsorbed complex to the products apart.", "values": [{"quantity": "barrier", "definition": "The energy of saddle 1 less that of the adsorbed complex. It's the path's largest rise from a minimum to a later saddle. The path itself starts 0.22 eV above the latter, and no barrier between those two was calculated.", "eV": {"r²SCAN+rVV10": 1.42, "CCSD(T) on a cluster": 1.68, "HSE06-D3(BJ)": 1.62, "rev-vdW-DF2": 1.45, "RPBE": 1.85, "ωB97M-V": 1.61}, "agreement": "The slab's 4 methods with dispersion span 0.20 eV, or 14% of r²SCAN+rVV10's value.", "zero_point_term_to_add_eV": {"r²SCAN+rVV10": -0.09}}, {"quantity": "saddle's energy from the gas", "definition": "The energy of saddle 1 less that of the reactants apart. It's negative where the saddle lies below the gas's level.", "eV": {"r²SCAN+rVV10": 0.17, "CCSD(T) on a cluster": 0.56, "HSE06-D3(BJ)": 0.43, "rev-vdW-DF2": 0.29, "RPBE": 1.26, "ωB97M-V": 0.48}, "agreement": "The slab's 4 methods with dispersion agree on the sign, and span 0.31 eV, or 182% of r²SCAN+rVV10's value. RPBE, without dispersion, has the same sign as r²SCAN+rVV10.", "zero_point_term_to_add_eV": {"r²SCAN+rVV10": 0.11}}, {"quantity": "reverse barrier", "definition": "The energy of saddle 1 less that of the path's end. It's the largest such rise on the way back from the path's end.", "eV": {"r²SCAN+rVV10": 0.65, "CCSD(T) on a cluster": 0.93, "HSE06-D3(BJ)": 0.78, "rev-vdW-DF2": 0.63, "RPBE": 1.0, "ωB97M-V": 0.89}, "agreement": "The slab's 4 methods with dispersion span 0.26 eV, or 40% of r²SCAN+rVV10's value.", "zero_point_term_to_add_eV": {"r²SCAN+rVV10": -0.07}}, {"quantity": "largest rise", "definition": "Each method's own largest rise from one state to a later one, between the reactants and the products, among the states that it calculated. In r²SCAN+rVV10 it's from the adsorbed complex to the products apart.", "eV": {"r²SCAN+rVV10": 1.46, "CCSD(T) on a cluster": 1.68, "HSE06-D3(BJ)": 1.62, "rev-vdW-DF2": 1.45, "RPBE": 1.85, "ωB97M-V": 1.61}, "agreement": "The slab's 4 methods with dispersion span 0.17 eV, or 12% of r²SCAN+rVV10's value.", "zero_point_term_to_add_eV": {"r²SCAN+rVV10": -0.17}}, {"quantity": "adsorption energy", "definition": "The energy of the adsorbed complex less that of the reactants apart. It's negative where the gas binds, before it reacts. Only places near the reacting sites were searched.", "eV": {"r²SCAN+rVV10": -1.25, "CCSD(T) on a cluster": -1.12, "HSE06-D3(BJ)": -1.19, "rev-vdW-DF2": -1.16, "RPBE": -0.59, "ωB97M-V": -1.14}, "agreement": "The slab's 4 methods with dispersion agree on the sign, and span 0.11 eV, or 9% of r²SCAN+rVV10's value. RPBE, without dispersion, has the same sign as r²SCAN+rVV10.", "zero_point_term_to_add_eV": {"r²SCAN+rVV10": 0.21}}, {"quantity": "reaction energy", "definition": "The energy of the products apart less that of the reactants apart. It's negative where the step releases energy. The surface after was relaxed from this path's end, and may not be in its lowest form.", "eV": {"r²SCAN+rVV10": 0.2, "CCSD(T) on a cluster": 0.25, "HSE06-D3(BJ)": 0.23, "rev-vdW-DF2": 0.2, "RPBE": -0.18, "ωB97M-V": 0.24}, "agreement": "The slab's 4 methods with dispersion agree on the sign, and span 0.04 eV, or 20% of r²SCAN+rVV10's value. RPBE, without dispersion, has the opposite sign to r²SCAN+rVV10.", "zero_point_term_to_add_eV": {"r²SCAN+rVV10": 0.03}}, {"quantity": "reaction energy to the lowest product found", "definition": "The same equation's energy, to the lowest product of a separate search over sites and conformers, which a learned potential proposed and DFT relaxed. No path to that product was calculated. This case's series take this value. Its route or site, before it relaxed: at the grafted Si, with H₂O passing the proton on. In it Si112 is bonded to O115, O98, O123 and O137; O137 is bonded to H139 and Si112.", "eV": {"r²SCAN+rVV10": 0.11, "HSE06-D3(BJ)": 0.12, "rev-vdW-DF2": 0.13, "RPBE": -0.16, "ωB97M-V": 0.15}, "agreement": "The slab's 4 methods with dispersion agree on the sign, and span 0.04 eV, or 36% of r²SCAN+rVV10's value. RPBE, without dispersion, has the opposite sign to r²SCAN+rVV10."}, {"quantity": "reaction energy before anything leaves", "definition": "The energy of the path's end less that of the reactants apart.", "eV": {"r²SCAN+rVV10": -0.48, "CCSD(T) on a cluster": -0.37, "HSE06-D3(BJ)": -0.35, "rev-vdW-DF2": -0.33, "RPBE": 0.26, "ωB97M-V": -0.41}, "agreement": "The slab's 4 methods with dispersion agree on the sign, and span 0.15 eV, or 31% of r²SCAN+rVV10's value. RPBE, without dispersion, has the opposite sign to r²SCAN+rVV10.", "zero_point_term_to_add_eV": {"r²SCAN+rVV10": 0.19}}, {"quantity": "desorption energy of what leaves", "definition": "The energy of the products apart less that of the path's end. It includes the surface's relaxation afterwards, and no barrier to it was searched for.", "eV": {"r²SCAN+rVV10": 0.69, "CCSD(T) on a cluster": 0.62, "HSE06-D3(BJ)": 0.57, "rev-vdW-DF2": 0.54, "RPBE": -0.44, "ωB97M-V": 0.65}, "agreement": "The slab's 4 methods with dispersion agree on the sign, and span 0.15 eV, or 22% of r²SCAN+rVV10's value. RPBE, without dispersion, has the opposite sign to r²SCAN+rVV10.", "zero_point_term_to_add_eV": {"r²SCAN+rVV10": -0.15}}], "rate_constants": {"about": "log₁₀ of rates in s⁻¹ over one saddle at one site, by harmonic transition-state theory. Each takes its method's energies, and r²SCAN+rVV10's quantum vibrations of the atoms that the zero-point terms cover, with those under 50 cm⁻¹ raised to that. The spread is that of the methods with dispersion. It isn't the whole error, since tunnelling, other paths, anharmonic motion and the other atoms' entropy are left out. None is given where a barrier is too low for the theory, or from a molecule that the method binds by under 3kT. They haven't been checked against measurements, and aren't rates of growth or etching.", "tables": [{"of": "From the adsorbed complex over saddle 1. The molecule can desorb instead, so this doesn't rank gases by how readily they react.", "rates": [{"celsius": 100, "log10_per_second": {"r²SCAN+rVV10": -6.0, "CCSD(T) on a cluster": -9.6, "HSE06-D3(BJ)": -8.7, "rev-vdW-DF2": -6.5, "RPBE": -11.8, "ωB97M-V": -8.6}, "spread_in_decades": 3.6}, {"celsius": 200, "log10_per_second": {"r²SCAN+rVV10": -2.3, "CCSD(T) on a cluster": -5.2, "HSE06-D3(BJ)": -4.5, "rev-vdW-DF2": -2.7, "RPBE": -6.9, "ωB97M-V": -4.4}, "spread_in_decades": 2.9}, {"celsius": 300, "log10_per_second": {"r²SCAN+rVV10": 0.0, "CCSD(T) on a cluster": -2.3, "HSE06-D3(BJ)": -1.7, "rev-vdW-DF2": -0.3, "RPBE": -3.8, "ωB97M-V": -1.7}, "spread_in_decades": 2.3}, {"celsius": 400, "log10_per_second": {"r²SCAN+rVV10": 1.7, "CCSD(T) on a cluster": -0.3, "HSE06-D3(BJ)": 0.2, "rev-vdW-DF2": 1.4, "RPBE": -1.5, "ωB97M-V": 0.2}, "spread_in_decades": 2.0}]}, {"of": "Backwards from the path's end over saddle 1. The molecule can desorb instead, so this doesn't rank gases by how readily they react.", "rates": [{"celsius": 100, "log10_per_second": {"r²SCAN+rVV10": 3.5, "CCSD(T) on a cluster": -0.4, "HSE06-D3(BJ)": 1.7, "rev-vdW-DF2": 3.8, "RPBE": null, "ωB97M-V": 0.2}, "spread_in_decades": 4.2}, {"celsius": 200, "log10_per_second": {"r²SCAN+rVV10": 4.9, "CCSD(T) on a cluster": 1.9, "HSE06-D3(BJ)": 3.6, "rev-vdW-DF2": 5.1, "RPBE": null, "ωB97M-V": 2.4}, "spread_in_decades": 3.2}, {"celsius": 300, "log10_per_second": {"r²SCAN+rVV10": 5.8, "CCSD(T) on a cluster": 3.4, "HSE06-D3(BJ)": 4.7, "rev-vdW-DF2": 6.0, "RPBE": null, "ωB97M-V": 3.7}, "spread_in_decades": 2.6}, {"celsius": 400, "log10_per_second": {"r²SCAN+rVV10": 6.5, "CCSD(T) on a cluster": 4.4, "HSE06-D3(BJ)": 5.5, "rev-vdW-DF2": 6.7, "RPBE": null, "ωB97M-V": 4.7}, "spread_in_decades": 2.3}]}]}, "states": {"about": "All of these are r²SCAN+rVV10's, unless a key names another method. An atom's number is its place in the cell, and a bonded neighbour is any atom within about 1.3 times the sum of the covalent radii, which at a saddle can be a mere contact. Energies count from the surface before the step, with any arriving gas far away. An imaginary wavenumber is from DFT's curvature along a direction that the optimiser's model gave, so its size is a lower limit. Stiff vibrations are the harmonic ones above 1300 cm⁻¹, of the atoms around the reacting bonds alone. A slab's gap and edges are those of the whole thin slab at its k-points, surface states and underside included, so they aren't the material's own. Where a molecule has no bound empty level, its LUMO is a state of its box. The dipole is the whole cell's, and is positive where its positive end is on top.", "in_order": [{"state": "the surface before the step", "is": "a minimum", "lengths_Å": {"Si112–O115": 1.61}, "bonded_neighbours_Å": {"Si112": "O115 1.61, O98 1.61, O131 1.63, O123 1.63", "O115": "C114 1.44, Si112 1.61"}, "bader_charges_e": {"Si112": 3.33, "O115": -1.43}, "gap_eV": {"r²SCAN+rVV10": 6.05, "HSE06-D3(BJ)": 7.08}, "band_edges_from_the_vacuum_eV": {"r²SCAN+rVV10": {"highest_filled": -7.14, "lowest_empty": -1.09}, "HSE06-D3(BJ)": {"highest_filled": -7.99, "lowest_empty": -0.9}}, "dipole_e_Å": 0.33}, {"state": "the first arriving gas", "is": "a molecule of H₂O", "lengths_Å": {"O137–H138": 0.96}, "stiff_vibrations_per_cm": [1642, 3811, 3913], "bonded_neighbours_Å": {"O137": "H138 0.96, H139 0.96", "H138": "O137 0.96"}, "bader_charges_e": {"O137": -1.13, "H138": 0.57}, "homo_lumo_gap_eV": {"r²SCAN+rVV10": 7.22, "HSE06-D3(BJ)": 7.97}}, {"state": "the second arriving gas", "is": "a molecule of H₂O", "lengths_Å": {"O140–H141": 0.96}, "stiff_vibrations_per_cm": [1642, 3811, 3913], "bonded_neighbours_Å": {"O140": "H141 0.96, H142 0.96", "H141": "O140 0.96"}, "bader_charges_e": {"O140": -1.13, "H141": 0.57}, "homo_lumo_gap_eV": {"r²SCAN+rVV10": 7.22, "HSE06-D3(BJ)": 7.97}}, {"state": "the adsorbed complex", "is": "a minimum off the path, the lowest that was found with the gas whole, which may lie at another site", "energy_eV": -1.25, "lengths_Å": {"H138–O140": 1.96, "O140–H141": 0.97, "O137–H138": 0.97, "O137–H103": 1.7, "H139–O105": 1.73}, "bonded_neighbours_Å": {"H103": "O100 0.98", "O105": "H109 0.99, Si82 1.62", "O137": "H138 0.97, H139 0.98", "H138": "O137 0.97", "H139": "O137 0.98", "O140": "H142 0.96, H141 0.97", "H141": "O140 0.97"}, "bader_charges_e": {"H103": 0.65, "O105": -1.5, "O137": -1.25, "H138": 0.62, "H139": 0.64, "O140": -1.19, "H141": 0.61, "sum over the atoms from the gas": 0.02}, "gap_eV": {"r²SCAN+rVV10": 6.37, "HSE06-D3(BJ)": 7.24}, "dipole_e_Å": 0.71}, {"state": "the path's start", "is": "a minimum", "energy_eV": -1.04, "lengths_Å": {"H138–O140": 1.85, "H141–O115": 1.83, "Si112–O137": 3.61, "O140–H141": 0.98, "O137–H138": 0.97, "Si112–O115": 1.63}}, {"state": "saddle 1", "is": "a saddle", "energy_eV": 0.17, "lengths_Å": {"H138–O140": 1.23, "H141–O115": 1.39, "Si112–O137": 1.79, "O140–H141": 1.09, "O137–H138": 1.18, "Si112–O115": 1.79}, "angles_deg": {"H141–O140–H138": 84, "O137–H138–O140": 156, "O140–H141–O115": 157, "Si112–O115–H141": 109, "H138–O137–Si112": 115, "O115–Si112–O137": 84}, "imaginary_wavenumber_per_cm": 721, "bonded_neighbours_Å": {"Si112": "O98 1.63, O131 1.65, O123 1.74, O137 1.79, O115 1.79", "O115": "C114 1.44, Si112 1.79", "O137": "H139 0.96, H138 1.18, Si112 1.79", "H138": "O137 1.18, O140 1.23", "O140": "H142 0.96, H141 1.09, H138 1.23", "H141": "O140 1.09"}, "bader_charges_e": {"Si112": 3.34, "O115": -1.34, "O137": -1.36, "H138": 0.65, "O140": -1.2, "H141": 0.64}, "gap_eV": {"r²SCAN+rVV10": 5.61, "HSE06-D3(BJ)": 6.4}, "dipole_e_Å": 0.72}, {"state": "intermediate 1", "is": "a minimum", "energy_eV": -0.48, "lengths_Å": {"H138–O140": 0.98, "H141–O115": 0.98, "Si112–O137": 1.68, "O140–H141": 1.79, "O137–H138": 1.84, "Si112–O115": 2.08}}, {"state": "saddle 2", "is": "a saddle", "energy_eV": -0.46, "lengths_Å": {"H138–O140": 0.97, "H141–O115": 0.97, "Si112–O137": 1.66, "O140–H141": 1.91, "O137–H138": 1.85, "Si112–O115": 2.45}, "angles_deg": {"H141–O140–H138": 80, "O137–H138–O140": 153, "O140–H141–O115": 155, "Si112–O115–H141": 104, "H138–O137–Si112": 122, "O115–Si112–O137": 75}, "imaginary_wavenumber_per_cm": 55, "bonded_neighbours_Å": {"Si112": "O98 1.61, O131 1.62, O137 1.66, O123 1.67", "O115": "H141 0.97, C114 1.44", "O137": "H139 0.96, Si112 1.66", "H138": "O140 0.97", "O140": "H142 0.96, H138 0.97", "H141": "O115 0.97"}, "bader_charges_e": {"Si112": 3.33, "O115": -1.17, "O137": -1.42, "H138": 0.62, "O140": -1.19, "H141": 0.6}, "gap_eV": {"r²SCAN+rVV10": 5.78, "HSE06-D3(BJ)": 6.66}, "dipole_e_Å": 0.62}, {"state": "the path's end", "is": "a minimum", "energy_eV": -0.48, "lengths_Å": {"H138–O140": 0.97, "H141–O115": 0.97, "Si112–O137": 1.65, "O140–H141": 2.01, "O137–H138": 1.86, "Si112–O115": 3.07}, "bonded_neighbours_Å": {"Si112": "O98 1.61, O131 1.61, O123 1.64, O137 1.65", "O115": "H141 0.97, C114 1.43", "O137": "H139 0.96, Si112 1.65", "H138": "O140 0.97", "O140": "H142 0.96, H138 0.97", "H141": "O115 0.97"}, "bader_charges_e": {"Si112": 3.34, "O115": -1.15, "O137": -1.43, "H138": 0.61, "O140": -1.19, "H141": 0.59}, "gap_eV": {"r²SCAN+rVV10": 5.17, "HSE06-D3(BJ)": 6.06}, "dipole_e_Å": 0.6}, {"state": "the surface after the step", "is": "a minimum", "lengths_Å": {"Si112–O137": 1.62}, "stiff_vibrations_per_cm": [3884], "bonded_neighbours_Å": {"Si112": "O98 1.61, O131 1.62, O137 1.62, O123 1.63", "O137": "H139 0.96, Si112 1.62"}, "bader_charges_e": {"Si112": 3.34, "O137": -1.44}, "gap_eV": {"r²SCAN+rVV10": 6.35, "HSE06-D3(BJ)": 7.34}, "band_edges_from_the_vacuum_eV": {"r²SCAN+rVV10": {"highest_filled": -7.49, "lowest_empty": -1.14}, "HSE06-D3(BJ)": {"highest_filled": -8.34, "lowest_empty": -1.0}}, "dipole_e_Å": 0.33}, {"state": "the first leaving gas", "is": "a molecule of C₂H₆O", "lengths_Å": {"H141–O115": 0.96}, "bonded_neighbours_Å": {"O115": "H141 0.96, C114 1.43", "H141": "O115 0.96"}, "bader_charges_e": {"O115": -1.11, "H141": 0.56}, "homo_lumo_gap_eV": {"r²SCAN+rVV10": 6.34, "HSE06-D3(BJ)": 6.95}}, {"state": "the second leaving gas", "is": "a molecule of H₂O", "lengths_Å": {"H138–O140": 0.96}, "stiff_vibrations_per_cm": [1642, 3810, 3912], "bonded_neighbours_Å": {"H138": "O140 0.96", "O140": "H142 0.96, H138 0.96"}, "bader_charges_e": {"H138": 0.57, "O140": -1.13}, "homo_lumo_gap_eV": {"r²SCAN+rVV10": 7.22, "HSE06-D3(BJ)": 7.97}}]}, "structures": {"about": "Positions in Å of the reacting groups and the atoms that hold them, with the vacuum along +z. The slab is periodic in its plane, so two bonded atoms may be printed a cell apart. The minima and saddles are r²SCAN+rVV10's.", "the path's start": "O98 1.25 11.30 13.76; Si112 1.69 11.22 15.30; C113 -1.74 9.70 16.61; C114 -0.81 10.27 15.57; O115 0.41 10.74 16.19; H116 -2.02 10.47 17.34; H117 -1.27 8.87 17.14; H118 -2.65 9.34 16.13; H119 -1.27 11.11 15.04; H120 -0.56 9.50 14.83; O123 2.22 12.70 15.69; O131 2.93 10.20 15.54; O137 -0.97 13.64 15.59; H138 -0.83 13.51 16.55; H139 -0.19 14.12 15.26; O140 -0.17 12.71 18.07; H141 0.02 11.90 17.56; H142 -0.70 12.43 18.82", "saddle 1": "O98 1.15 11.25 13.84; Si112 1.57 11.31 15.42; C113 -1.00 8.09 15.85; C114 -0.46 9.33 15.17; O115 0.68 9.83 15.89; H116 -1.38 8.30 16.86; H117 -0.23 7.33 15.92; H118 -1.83 7.70 15.27; H119 -1.23 10.11 15.08; H120 -0.15 9.06 14.16; O123 2.33 12.87 15.23; O131 3.00 10.67 15.93; O137 0.39 12.13 16.48; H138 0.01 11.50 17.40; H139 0.57 13.07 16.61; O140 -0.13 10.49 18.09; H141 0.22 9.97 17.20; H142 -1.06 10.27 18.22", "saddle 2": "O98 1.12 11.20 13.91; Si112 1.73 11.37 15.39; C113 -1.38 7.95 15.93; C114 -0.64 9.03 15.18; O115 0.72 9.14 15.63; H116 -1.44 8.18 16.99; H117 -0.89 6.98 15.80; H118 -2.40 7.87 15.55; H119 -1.14 10.00 15.30; H120 -0.60 8.81 14.11; O123 2.34 12.92 15.29; O131 3.08 10.55 15.73; O137 0.61 11.54 16.60; H138 0.48 10.35 18.01; H139 0.45 12.47 16.80; O140 0.63 9.48 18.43; H141 0.71 8.98 16.59; H142 -0.16 9.30 18.94", "the path's end": "O98 1.13 11.20 13.93; Si112 1.82 11.41 15.37; C113 -1.67 7.80 16.08; C114 -0.81 8.76 15.28; O115 0.58 8.60 15.57; H116 -1.53 7.96 17.15; H117 -1.40 6.76 15.85; H118 -2.72 7.96 15.85; H119 -1.12 9.79 15.46; H120 -0.92 8.58 14.21; O123 2.38 12.95 15.32; O131 3.11 10.47 15.61; O137 0.75 11.32 16.62; H138 0.56 10.04 17.96; H139 0.27 12.14 16.77; O140 0.64 9.20 18.43; H141 0.65 8.53 16.53; H142 -0.16 9.11 18.95"}, "notes_on_the_results": {"doubts": ["Another proposed path, which might be lower, came to nothing in DFT. The path has a hump, at which no saddle was found."]}, "run_times": ["search for the lowest product with the learned potential PET-MAD and D3(BJ), 2 runs (142 to 145 atoms): 559 to 712 s each on 16 vCPUs (AMD EPYC).", "first guesses at the step's saddles with the learned potential PET-MAD and D3(BJ), 2 runs (142 to 145 atoms): 665 to 805 s each on 16 vCPUs (AMD EPYC).", "relaxations with a learned potential, and not DFT, 3 runs (130 to 142 atoms): 32 to 67 s each on one shared H100.", "checks of the proposed structures with the learned potential PET-MAD and D3(BJ), 3 runs (142 to 145 atoms): 48 to 261 s each on 8 vCPUs (AMD EPYC, Intel Xeon).", "r²SCAN+rVV10 relaxation in our DFT code, with the learned potential PET-MAD choosing the steps, 16 runs (112 to 142 atoms): 32 to 135 s each on 16 vCPUs (AMD EPYC, Intel Xeon).", "r²SCAN+rVV10 single point in our DFT code, with a search for lower electronic states, 21 runs (112 to 142 atoms): 43 to 215 s each on 16 vCPUs (AMD EPYC, AMD EPYC 9755, Intel Xeon, Intel Xeon 6975P-C).", "r²SCAN+rVV10 relaxation of a molecule in our DFT code, with the learned potential PET-MAD choosing the steps (33 atoms): 28 s on 16 vCPUs (AMD EPYC).", "r²SCAN+rVV10 single point of a molecule in our DFT code, with a search for lower electronic states (33 atoms): 28 s on 16 vCPUs (AMD EPYC).", "search for the step's paths with the learned potential PET-MAD and D3(BJ) (142 atoms): 9,219 s on 16 vCPUs (AMD EPYC).", "searches for saddles and their ends with a learned potential, and not DFT, 3 runs (142 atoms): 27 to 360 s each on one shared H100.", "turning groups about their bonds, with no energies: 2 s on 4 vCPUs (AMD EPYC).", "r²SCAN+rVV10 relaxation of a molecule in our DFT code, with the learned potential PET-MAD choosing the steps, 4 runs (3 to 9 atoms): 12 to 44 s each on 8 vCPUs (AMD EPYC, Intel Xeon).", "r²SCAN+rVV10 single point of a molecule in our DFT code, with a search for lower electronic states, 4 runs (3 to 9 atoms): 15 to 31 s each on 8 vCPUs (AMD EPYC, AMD EPYC 9755).", "r²SCAN+rVV10 search for saddles and their ends in our DFT code, with the learned potential PET-MAD choosing the steps (142 atoms): 28,263 s on 16 vCPUs (Intel Xeon).", "rev-vdW-DF2 single point in our DFT code, with a search for lower electronic states, 2 runs (130 to 136 atoms): 54 to 133 s each on 16 vCPUs (AMD EPYC, Intel Xeon).", "RPBE single point in our DFT code, with a search for lower electronic states, 2 runs (130 to 136 atoms): 42 to 44 s each on 16 vCPUs (AMD EPYC).", "HSE06-D3(BJ) single point in our DFT code, with a search for lower electronic states (130 atoms): 20 s on one H100.", "ωB97M-V single point in our DFT code, with a search for lower electronic states (130 atoms): 36 s on one H100.", "rev-vdW-DF2 single point of a molecule in our DFT code, with a search for lower electronic states, 3 runs (3 to 9 atoms): 11 to 29 s each on 8 vCPUs (AMD EPYC, Intel Xeon).", "RPBE single point of a molecule in our DFT code, with a search for lower electronic states, 3 runs (3 to 9 atoms): 6 to 14 s each on 8 vCPUs (AMD EPYC, AMD EPYC 9755, Intel Xeon).", "HSE06-D3(BJ) single point of a molecule in our DFT code, with a search for lower electronic states, 3 runs (3 to 9 atoms): 12 to 36 s each on 8 vCPUs (AMD EPYC, Intel Xeon).", "ωB97M-V single point of a molecule in our DFT code, with a search for lower electronic states, 3 runs (3 to 9 atoms): 34 to 53 s each on 8 vCPUs (AMD EPYC).", "HSE06-D3(BJ) single point in our DFT code, with a search for lower electronic states (136 atoms): 17 s on one H200.", "ωB97M-V single point in our DFT code, with a search for lower electronic states (136 atoms): 25 s on one H200.", "rev-vdW-DF2 single points on 5 structures in our DFT code, with a search for lower electronic states (142 atoms): 513 s on 16 vCPUs (Intel Xeon).", "RPBE single points on 5 structures in our DFT code, with a search for lower electronic states (142 atoms): 301 s on 16 vCPUs (AMD EPYC).", "HSE06-D3(BJ) single points on 5 structures in our DFT code, with a search for lower electronic states (142 atoms): 75 s on one H100.", "ωB97M-V single points on 5 structures in our DFT code, with a search for lower electronic states (142 atoms): 144 s on one H100.", "r²SCAN+rVV10 force constants by finite differences in our DFT code, 6 runs (130 to 142 atoms): 334 to 2,703 s each on 16 vCPUs (AMD EPYC, Intel Xeon).", "r²SCAN+rVV10 force constants by finite differences in our DFT code, 3 runs (3 to 9 atoms): 35 to 155 s each on 8 vCPUs (AMD EPYC).", "single points of a molecule or a capped cluster in HSE06-D3(BJ), ωB97M-V, r²SCAN+rVV10, in a triple-zeta basis, in our DFT code, 9 runs (3 to 21 atoms): 4 to 21 s each on 8 vCPUs (AMD EPYC, AMD EPYC 9755, Intel Xeon).", "CCSD(T) of a molecule or a capped cluster in a triple-zeta basis, with MP2 in a quadruple-zeta one, in our DFT code, 5 runs (15 to 21 atoms): 115 to 242 s each on 16 vCPUs (Intel Xeon).", "CCSD(T) of a molecule or a capped cluster in a triple-zeta basis, with MP2 in a quadruple-zeta one, in our DFT code, 4 runs (3 to 9 atoms): 4 to 25 s each on 8 vCPUs (AMD EPYC, Intel Xeon)."]}